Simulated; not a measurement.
{"material": "amorphous Al₅₈Si₃₅Ba₇ oxynitride with 40% N", "nominal_atomic_percent": {"Al": 24.51, "Ba": 2.96, "N": 23.1, "O": 34.65, "Si": 14.79}, "how_its_cells_were_made": "The learned potential PET-MAD-S 1.6 cooled 6 melts of about 99 atoms (starting temperature 3700 to 4300 K) at 82 to 95 K/ps, with its pressure corrected to DFT's, to 45% of their starting temperature, and then to 300 K in a few ps. VASP, in r²SCAN+rVV10 without spin, then relaxed each glass's atoms and volume at 0 K. Springs kept the hot anions from pairing. So fast a quench leaves more disorder than a real glass has, and the composition may really crystallise or unmix.", "cell": "Number 1 of 6. One cell's values scatter about the glass's.", "atoms_in_the_cell": {"Al": 24, "Ba": 3, "N": 22, "O": 34, "Si": 14}, "structure": {"method": "A learned potential's quench, last relaxed in r²SCAN+rVV10 by our DFT code.", "cubic_cell_side_angstrom": 10.568, "positions_angstrom": {"Al": [[10.27, 7.5, 4.89], [1.99, 2.3, 10.02], [7.33, 0.25, 9.77], [6.09, 1.18, 7.03], [9.26, 1.31, 6.58], [7.79, 1.34, 2.17], [6.7, 2.78, 0.29], [2.54, 0.29, 3.85], [3.65, 3.74, 1.53], [3.8, 7.38, 8.4], [2.42, 5.86, 3.77], [7.69, 3.33, 8.29], [5.75, 4.67, 7.67], [4.02, 10.01, 1.86], [9.44, 3.59, 4.41], [2.97, 4.99, 9.06], [4.48, 6.78, 5.77], [7.64, 5.74, 5.51], [6.97, 4.41, 2.59], [10.55, 10.33, 8.82], [5.44, 5.54, 10.11], [3.1, 6.62, 0.78], [8.04, 7.13, 1.36], [9.84, 2.5, 9.54]], "Ba": [[7.04, 9.54, 4.69], [8.24, 7.88, 8.33], [1.7, 2.25, 6.55]], "N": [[0.09, 9.1, 1.55], [10.37, 9.28, 4.31], [2.36, 10.17, 5.55], [7.59, 4.17, 4.42], [0.59, 1.28, 9.62], [6.3, 3.03, 6.92], [4.38, 9.96, 0.12], [1.47, 7.2, 0.94], [9.52, 3.12, 7.77], [5.83, 5.44, 5.91], [0.44, 8.5, 9.13], [4.24, 8.26, 6.92], [4.55, 5.72, 8.39], [0.01, 0.11, 6.97], [0.66, 7.95, 6.41], [7.98, 3.09, 1.64], [5.37, 3.21, 1.92], [6.49, 4.15, 9.5], [4.1, 0.78, 3.04], [8.15, 8.44, 2.58], [3.72, 5.02, 0.24], [10.41, 3.75, 2.81]], "O": [[8.84, 10.19, 9.23], [3.57, 6.65, 2.55], [7.68, 0.61, 6.69], [2.52, 9.31, 2.71], [6.78, 0.95, 0.75], [3.68, 1.87, 9.9], [6.4, 6.93, 0.28], [9.26, 7.24, 0.08], [10.16, 4.79, 5.61], [3.34, 10.53, 8.12], [5.79, 0.77, 8.75], [10.4, 5.94, 8.02], [8.02, 2.07, 9.54], [8.08, 5.18, 7.23], [4.14, 7.58, 10.17], [2.09, 2.77, 1.21], [8.47, 5.45, 1.87], [1.03, 7.02, 3.57], [4.94, 0.27, 6.1], [2.01, 3.62, 8.79], [2.19, 6.59, 8.53], [6.09, 5.96, 2.71], [8.58, 7.15, 5.33], [1.6, 1.79, 3.7], [3.06, 5.9, 5.32], [6.68, 1.34, 3.52], [5.1, 7.76, 4.4], [9.72, 2.09, 5.15], [5.2, 8.5, 1.9], [9.15, 0.48, 2.63], [6.65, 9.13, 9.86], [2.53, 4.24, 3.02], [10.03, 3.9, 0.04], [4.96, 2.99, 4.55]], "Si": [[4.26, 0.46, 9.41], [1.3, 8.21, 2.34], [1.36, 3.04, 2.7], [6.14, 3.78, 5.34], [9.49, 9.47, 2.75], [0.68, 9.61, 5.83], [5.44, 8.54, 0.16], [9.36, 4.08, 1.49], [0.12, 8.01, 0.19], [3.71, 9.86, 6.61], [5.23, 2.01, 3.21], [9.7, 4.73, 7.18], [0.8, 7.31, 7.96], [5.11, 7.17, 2.93]]}}, "density": {"method": "The volume that VASP's r²SCAN+rVV10 gave after the learned potential's quench.", "known_error": "It was 4% from the measured density (root mean square) in 45 oxide glasses and dense films.", "g_per_cm3": 3.24}, "thermal_conductivity": {"method": "Calculated by the harmonic theory of Allen and Feldman, in r²SCAN+rVV10 without spin, by our plane-wave PAW DFT code. That relaxed the cell's atoms again at its volume, to 0.003 eV/Å, and found its force constants by perturbation theory, at 500 eV and Γ. They were interpolated to 4×4×4 wavevectors, with the long-ranged forces of the Born charges. A mode's diffusivity sums its couplings to the others by the heat flux, and we gave that sum's delta function a Gaussian's standard deviation of 1.6 meV, which is four spacings of the lower half of the modes. The modes have Bose–Einstein statistics, and the structure is frozen at every temperature. Anharmonicity, the long free paths of sound waves, any electrons' heat and a film's interfaces are left out.", "known_error": "It usually reads low, and it failed its check on films. For about 55 bulk oxide glasses at room temperature, it gave a median 0.8 of the measured value, and 0.65 to 1.1 for eight in ten. About a quarter of those were measured as diffusivities, which we multiplied by our own heat capacities. For 19 oxide and nitride films the median was 0.8 too, but that range was 0.5 to 1.6, and it predicted the changes between one laboratory's films no better than assuming none. In–Zn and In–Ga–Zn oxides read 0.45 to 0.75, and no oxide of Hf or Zr could be checked. Other temperatures are nearly unchecked, and the cold values can be much lower still, as Si₃N₄'s was at 100 K.", "at_300_k_w_per_m_k": 1.08, "along_x_y_and_z_at_300_k_w_per_m_k": [1.05, 1.1, 1.09], "by_temperature_w_per_m_k": {"100 K": 0.429, "150 K": 0.668, "200 K": 0.848, "250 K": 0.982, "300 K": 1.08, "400 K": 1.21, "500 K": 1.29, "600 K": 1.34}}, "dielectric_response": {"method": "Perturbation theory in r²SCAN+rVV10 by our DFT code, on a shifted 2×2×2 mesh, with the ions' part from the harmonic modes at Γ. One soft mode can dominate that part in a cell.", "known_error": "These weren't themselves checked against measurements. In 356 oxide cells both constants were a median 2% above those of a method in VASP, whose static constant erred by about 25% against measured oxides. That one was 1.6 to 1.8 times too high for five of nine films with much La or Zr, and only 0.4 to 0.6 of the four highest measured constants, those of Nb₂O₅, SrTa₂O₆, LaLuO₃ and a bismuth borate.", "electronic_dielectric_constant": 3.26, "static_dielectric_constant": 8.59, "mean_born_charges_e": {"Al": 2.65, "Ba": 2.69, "N": -2.27, "O": -1.95, "Si": 3.18}}, "run_times": ["r²SCAN+rVV10 relaxation, perturbation theory with a field and Allen–Feldman sums in our DFT code (97 atoms): 315 s on 16 vCPUs (AMD EPYC)."]}